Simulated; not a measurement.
{"formula": "AgPdF6", "space_group": "Cc", "property": "infrared spectrum", "method": {"name": "r²SCAN, from the harmonic vibrations at Γ and the Born charges, with those charges from Berry phases, and with the electronic permittivity in HSE06", "program": "dft", "known_error": "In our tests of r²SCAN on 200 measured infrared and Raman lines of 41 crystals, half of the frequencies were within 1.6% and nine in ten within 7%, soft ones worst, but no intensity was compared with a measurement; none of those tests was on a magnet."}, "notes": ["In our tests HSE06's electronic permittivity was 5% below the measured one in MnO, and 7 to 25% below PBEsol+U's in four oxides.", "By symmetry, the optical modes are 22A′ + 23A″, seen in both Raman and infrared spectra.", "Only a few kinds of bond are examined in naming a mode's motion, so it may also stretch others.", "The lines are at their harmonic, transverse frequencies. Stability away from Γ wasn't calculated. Intensities are areas, averaged over directions and for a mole of the formula as it's written. A relative one has the largest as 100. Brackets give the direction of the field that is absorbed. Only the main shares of the kinetic energy are given.", "The remaining notes are on the crystal's structure and ground state.", "r²SCAN can choose the wrong magnetic order, or give one to a crystal that really has none."], "caution": "Some of these results are doubtful; see the notes after them.", "values": {"infrared_active_lines": 45, "strongest_line_cm-1": 554, "its_intensity_km_per_mol": 463, "total_intensity_km_per_mol": 2200, "highest_polar_longitudinal_frequency_cm-1": 644, "lines": [{"frequency_cm-1": 36, "symmetry": "A″ (∥ b)", "relative_intensity": 6, "raman_active": true, "kinetic_energy": "F 49%, Pd 47%"}, {"frequency_cm-1": 68, "symmetry": "A′ (⊥ b)", "relative_intensity": 0, "raman_active": true, "kinetic_energy": "F 51%, Ag 33%, Pd 16%"}, {"frequency_cm-1": 78, "symmetry": "A′ (⊥ b)", "relative_intensity": 0, "raman_active": true, "kinetic_energy": "F 42%, Pd 30%, Ag 28%"}, {"frequency_cm-1": 81, "symmetry": "A″ (∥ b)", "relative_intensity": 0, "raman_active": true, "kinetic_energy": "Ag 54%, F 46%"}, {"frequency_cm-1": 105, "symmetry": "A″ (∥ b)", "relative_intensity": 1, "raman_active": true, "kinetic_energy": "Ag 61%, F 38%"}, {"frequency_cm-1": 110, "symmetry": "A″ (∥ b)", "relative_intensity": 2, "raman_active": true, "kinetic_energy": "F 75%"}, {"frequency_cm-1": 118, "symmetry": "A′ (⊥ b)", "relative_intensity": 2, "raman_active": true, "kinetic_energy": "F 88%"}, {"frequency_cm-1": 126, "symmetry": "A″ (∥ b)", "relative_intensity": 6, "raman_active": true, "kinetic_energy": "F 60%, Ag 26%"}, {"frequency_cm-1": 131, "symmetry": "A″ (∥ b)", "relative_intensity": 3, "raman_active": true, "kinetic_energy": "F 52%, Pd 33%, Ag 15%"}, {"frequency_cm-1": 132, "symmetry": "A′ (⊥ b)", "relative_intensity": 2, "raman_active": true, "kinetic_energy": "F 63%, Ag 32%"}, {"frequency_cm-1": 162, "symmetry": "A′ (⊥ b)", "relative_intensity": 7, "raman_active": true, "kinetic_energy": "F 46%, Ag 43%"}, {"frequency_cm-1": 162, "symmetry": "A″ (∥ b)", "relative_intensity": 3, "raman_active": true, "kinetic_energy": "F 65%, Ag 32%"}, {"frequency_cm-1": 164, "symmetry": "A′ (⊥ b)", "relative_intensity": 14, "raman_active": true, "kinetic_energy": "F 51%, Ag 43%"}, {"frequency_cm-1": 179, "symmetry": "A′ (⊥ b)", "relative_intensity": 1, "raman_active": true, "kinetic_energy": "F 92%"}, {"frequency_cm-1": 186, "symmetry": "A″ (∥ b)", "relative_intensity": 0, "raman_active": true, "kinetic_energy": "F 92%"}, {"frequency_cm-1": 212, "symmetry": "A″ (∥ b)", "relative_intensity": 0, "raman_active": true, "kinetic_energy": "F 96%"}, {"frequency_cm-1": 214, "symmetry": "A′ (⊥ b)", "relative_intensity": 0, "raman_active": true, "kinetic_energy": "F 90%"}, {"frequency_cm-1": 217, "symmetry": "A″ (∥ b)", "relative_intensity": 0, "raman_active": true, "kinetic_energy": "F 94%"}, {"frequency_cm-1": 227, "symmetry": "A′ (⊥ b)", "relative_intensity": 0, "raman_active": true, "kinetic_energy": "F 93%"}, {"frequency_cm-1": 241, "symmetry": "A″ (∥ b)", "relative_intensity": 0, "raman_active": true, "kinetic_energy": "F 94%"}, {"frequency_cm-1": 245, "symmetry": "A′ (⊥ b)", "relative_intensity": 0, "raman_active": true, "kinetic_energy": "F 89%"}, {"frequency_cm-1": 250, "symmetry": "A′ (⊥ b)", "relative_intensity": 0, "raman_active": true, "kinetic_energy": "F 86%"}, {"frequency_cm-1": 257, "symmetry": "A″ (∥ b)", "relative_intensity": 0, "raman_active": true, "kinetic_energy": "F 78%"}, {"frequency_cm-1": 258, "symmetry": "A′ (⊥ b)", "relative_intensity": 0, "raman_active": true, "kinetic_energy": "F 84%"}, {"frequency_cm-1": 269, "symmetry": "A″ (∥ b)", "relative_intensity": 0, "raman_active": true, "kinetic_energy": "F 75%, Pd 23%"}, {"frequency_cm-1": 270, "symmetry": "A′ (⊥ b)", "relative_intensity": 0, "raman_active": true, "kinetic_energy": "F 93%"}, {"frequency_cm-1": 299, "symmetry": "A″ (∥ b)", "relative_intensity": 0, "raman_active": true, "kinetic_energy": "F 80%, Ag 15%"}, {"frequency_cm-1": 317, "symmetry": "A″ (∥ b)", "relative_intensity": 1, "raman_active": true, "kinetic_energy": "F 91%"}, {"frequency_cm-1": 328, "symmetry": "A″ (∥ b)", "relative_intensity": 0, "raman_active": true, "kinetic_energy": "F 97%"}, {"frequency_cm-1": 339, "symmetry": "A′ (⊥ b)", "relative_intensity": 3, "raman_active": true, "kinetic_energy": "F 85%"}, {"frequency_cm-1": 341, "symmetry": "A′ (⊥ b)", "relative_intensity": 2, "raman_active": true, "kinetic_energy": "F 85%"}, {"frequency_cm-1": 360, "symmetry": "A′ (⊥ b)", "relative_intensity": 2, "raman_active": true, "kinetic_energy": "F 77%"}, {"frequency_cm-1": 368, "symmetry": "A″ (∥ b)", "relative_intensity": 1, "raman_active": true, "kinetic_energy": "F 76%"}, {"frequency_cm-1": 493, "symmetry": "A″ (∥ b)", "relative_intensity": 70, "raman_active": true, "kinetic_energy": "F 80%, Pd 20%", "motion": "stretches Pd–F"}, {"frequency_cm-1": 495, "symmetry": "A′ (⊥ b)", "relative_intensity": 3, "raman_active": true, "kinetic_energy": "F 97%", "motion": "stretches Pd–F"}, {"frequency_cm-1": 519, "symmetry": "A′ (⊥ b)", "relative_intensity": 33, "raman_active": true, "kinetic_energy": "F 94%", "motion": "stretches Pd–F"}, {"frequency_cm-1": 524, "symmetry": "A′ (⊥ b)", "relative_intensity": 28, "raman_active": true, "kinetic_energy": "F 95%", "motion": "stretches Pd–F"}, {"frequency_cm-1": 525, "symmetry": "A″ (∥ b)", "relative_intensity": 23, "raman_active": true, "kinetic_energy": "F 92%", "motion": "stretches Pd–F"}, {"frequency_cm-1": 535, "symmetry": "A″ (∥ b)", "relative_intensity": 0, "raman_active": true, "kinetic_energy": "F 99%", "motion": "stretches Pd–F"}, {"frequency_cm-1": 538, "symmetry": "A″ (∥ b)", "relative_intensity": 33, "raman_active": true, "kinetic_energy": "F 84%, Pd 16%", "motion": "stretches Pd–F"}, {"frequency_cm-1": 554, "symmetry": "A′ (⊥ b)", "relative_intensity": 100, "raman_active": true, "kinetic_energy": "F 73%, Pd 27%", "motion": "stretches Pd–F"}, {"frequency_cm-1": 583, "symmetry": "A′ (⊥ b)", "relative_intensity": 24, "raman_active": true, "kinetic_energy": "F 78%, Pd 22%", "motion": "stretches Pd–F"}, {"frequency_cm-1": 584, "symmetry": "A″ (∥ b)", "relative_intensity": 25, "raman_active": true, "kinetic_energy": "F 80%, Pd 20%", "motion": "stretches Pd–F"}, {"frequency_cm-1": 591, "symmetry": "A′ (⊥ b)", "relative_intensity": 75, "raman_active": true, "kinetic_energy": "F 78%, Pd 22%", "motion": "stretches Pd–F"}, {"frequency_cm-1": 620, "symmetry": "A″ (∥ b)", "relative_intensity": 0, "raman_active": true, "kinetic_energy": "F 75%, Pd 25%", "motion": "stretches Pd–F"}]}, "structure": {"cell": {"a": 4.99, "b": 8.648, "c": 9.748, "beta": 91.53}, "sites": [["Ag", "4a", 0, 0.1644, 0], ["Pd", "4a", 0.0135, 0.4749, 0.7493], ["F", "4a", 0.1587, 0.3635, 0.3655], ["F", "4a", 0.1859, 0.3195, 0.8665], ["F", "4a", 0.2114, 0.0308, 0.3622], ["F", "4a", 0.3293, 0.49, 0.6359], ["F", "4a", 0.3522, 0.1274, 0.6348], ["F", "4a", 0.362, 0.1817, 0.1306]], "relaxed_in": "r²SCAN", "starting_structure": "a calculated one from the Alexandria database"}, "ground_state": {"method": "r²SCAN", "program": "dft", "energy_above_hull_meV_per_atom": 0, "magnetic_order": "ferromagnetic"}, "notes_on_the_results": {"notes": ["Those differ slightly, which adds to the error of any difference between the runs, and can by itself fail a check.", "The Born charges, as means over directions and each element's atoms, are 2.72 for Ag, 3.08 for Pd and −0.97 for F. A line's dipole needn't follow from the mean Born charges, since their principal values run from 2.14 to 3.24 for Ag and from −2.57 to −0.25 for F.", "The remaining notes are on the crystal's structure and ground state.", "The crystal's relaxation began in space group P-31c with 16 atoms in the primitive cell, and didn't keep that symmetry.", "Without a U, the gap in r²SCAN of a compound with moments on an open d shell can be several times too narrow."]}, "run_times": {"this_property": ["r²SCAN finite-difference Γ-point phonons with their ground state (16 atoms, 240 k-points, spin-polarised): 22 min on 16 vCPUs (Intel Xeon).", "r²SCAN single point with Berry-phase polarisation, 49 runs (16 atoms, 256 k-points, spin-polarised): 39 s to 3.8 min each on 16 vCPUs (Intel Xeon), summing to 54 min.", "HSE06 single point (16 atoms, 48 k-points, spin-polarised): 92 s on 16 vCPUs (Intel Xeon).", "HSE06 DFPT permittivity and Born charges with their ground state (16 atoms, 48 k-points, further k-points of its own for the field's response, spin-polarised): 12 min on 32 vCPUs (Intel Xeon).", "r²SCAN finite-difference Γ-point phonons with their ground state (16 atoms, 768 k-points, spin-polarised): 1.9 h on 16 vCPUs (Intel Xeon).", "Together these used 57 vCPU-hours."]}}